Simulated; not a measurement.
{"formula": "Ag3AsS3", "space_group": "C2/c", "property": "orbital make-up of the electronic states", "method": {"name": "r²SCAN, with Löwdin's projections of the states", "program": "our DFT code", "known_error": "In our tests on 61 crystals, our DFT code and VASP agreed within 0.05 eV on a centre and 1 point on a share nine times in ten, but another choice of orbitals often changes a share by 10 to 60% of itself, and typically moves a centre by 0.1 eV, or by 0.3 for an early metal's d and 0.7 for a metal's p."}, "notes": ["Our DFT code projects the states on free atoms' orbitals, made orthogonal by Löwdin's method, and our own script averages over energy, so counts and shares are approximate.", "A shell's centre is the mean energy of the middle 80% of its filled states, over all its element's atoms, and its marks are the means around their 10% and 90% points. Its count includes its share of the bonds, so a formally empty shell has one too.", "Energies are from the valence-band top, and states are counted down to −12 eV, or −17 for As 4s, As 4p and S 3p. A shell may have gaps between its marks, so its centre is a mean and needn't be a level. Weight in a distant band can pull a mark far out, and the centre too.", "The shares of the highest filled and the lowest empty state are means over any states that are degenerate with them. Those within 0.3 eV can differ, since a flatter band nearby can outweigh that state.", "The rest of the states lies in shells that aren't named, such as most elements' outer s, or in no orbital, as between the atoms. Most metals' empty p shells aren't projected on, so their neighbours' counts and shares take in part of that weight.", "The remaining notes are on the crystal's structure and ground state.", "r²SCAN puts Cu's and Ag's filled d levels too high, so such a compound's gap is typically 0.6 to 1.1 eV too narrow, and can close."], "structure": {"cell": {"a": 12.019, "b": 6.366, "c": 16.974, "beta": 110.05}, "sites": [["Ag", "8f", 0.0639, 0.0848, 0.4386], ["Ag", "8f", 0.1377, 0.4587, 0.3651], ["Ag", "8f", 0.133, 0.0355, 0.7133], ["As", "8f", 0.1493, 0.4424, 0.0732], ["S", "8f", 0.0769, 0.3558, 0.1755], ["S", "8f", 0.1584, 0.1965, 0.5863], ["S", "8f", 0.1589, 0.1438, 0.8583]], "relaxed_in": "r²SCAN", "starting_structure": "a measured one from the Crystallography Open Database"}, "values": {"filled_shells": {"Ag 4d": {"electrons_per_atom": 9.8, "centre_eV": -3.38, "lower_mark_eV": -4.8, "upper_mark_eV": -1.8}, "As 4s": {"electrons_per_atom": 1.8, "centre_eV": -10.73, "lower_mark_eV": -15.0, "upper_mark_eV": -2.8}, "As 4p": {"electrons_per_atom": 2.8, "centre_eV": null, "lower_mark_eV": null, "upper_mark_eV": -1.4}, "S 3p": {"electrons_per_atom": 4.7, "centre_eV": -3.2, "lower_mark_eV": -5.9, "upper_mark_eV": -0.6}}, "shares_within_0.3_eV_of_the_valence_band_top_percent": {"S 3p": 63, "Ag 4d": 29, "As 4p": 3, "As 4s": 1, "the rest": 4}, "shares_within_0.3_eV_of_the_conduction_band_bottom_percent": {"As 4p": 31, "S 3p": 26, "Ag 4d": 3, "As 4s": 3, "the rest": 36}, "shares_of_the_highest_filled_state_percent": {"S 3p": 66, "Ag 4d": 29, "As 4p": 2, "As 4s": 1, "the rest": 3}, "shares_of_the_lowest_empty_state_percent": {"As 4p": 30, "S 3p": 27, "Ag 4d": 4, "As 4s": 2, "the rest": 36}}, "ground_state": {"method": "r²SCAN", "program": "our DFT code", "energy_above_hull_meV_per_atom": 0, "magnetic_order": "none"}, "notes_on_the_results": {"notes": ["Part of As 4p lies far down, among the s bands, which pull its lower mark down to −12.1 eV, and can pull its centre too, which comes out at −4.73 eV, so neither is given as a value."]}, "run_times": {"this_property": ["Our DFT code, r²SCAN single point with density of states (28 atoms, 5×5×5 k-mesh, 10×10×10 k-mesh for the density of states): 13 min on 16 vCPUs (AMD EPYC)."]}}